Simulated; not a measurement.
{"formula": "GdFe4Al8", "space_group": "I4/mmm", "property": "Bader charges", "method": {"name": "r²SCAN, with Bader's analysis of the density", "program": "our DFT code", "known_error": "In our tests on over 100 crystals, our DFT code's and VASP's mean charges of an element differed by 0.01 e in the median, and by about 0.3 e at most, in perchlorates, where our DFT code's match a calculation with all the electrons."}, "notes": ["Sites are numbered by element in the order of the structure's list, and are given only where an element's atoms differ by 0.05 e or more.", "A Bader charge is not an oxidation state: in a salt it's usually smaller, and in an alloy it also counts how the atoms share the space.", "Our own script averages the atoms' charges, and gives any maximum of the density on a bond between two like atoms of a non-metal or metalloid to those atoms.", "Electrons between the atoms, as in an electride, count as an atom's unless the density has a maximum there.", "The remaining notes are on the crystal's structure and ground state.", "r²SCAN can give a metal moments that are too large, or that the real one lacks, and can choose the wrong order."], "structure": {"cell": {"a": 8.738, "c": 5.001}, "sites": [["Gd", "2a", 0, 0, 0], ["Fe", "8f", 0.25, 0.25, 0.25], ["Al", "8i", 0.3419, 0, 0], ["Al", "8j", 0.2779, 0.5, 0]], "relaxed_in": "r²SCAN", "starting_structure": "a calculated one from the Materials Project"}, "values": {"mean_charges_e": {"Gd": 1.35, "Fe": -1.85, "Al": 0.76}, "charges_of_unlike_sites_e": {"Al1": 0.61, "Al2": 0.91}, "mean_basin_volumes_Å3": {"Gd": 16.9, "Fe": 19.9, "Al": 11.8}}, "ground_state": {"method": "r²SCAN", "program": "our DFT code", "energy_above_hull_meV_per_atom": 0, "magnetic_order": "ferrimagnetic"}, "run_times": {"this_property": ["Our DFT code, r²SCAN single point with Bader charges (13 atoms, 500 k-points, spin-polarised): 38 s on 16 vCPUs (AMD EPYC)."]}}